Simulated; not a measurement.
{"formula": "Co5RhPt2", "space_group": "I4mm", "property": "magnetic moments under pressure", "method": {"name": "r²SCAN, from cells of slightly less and more volume with the shape and atoms relaxed, at 0 K", "program": "dft", "known_error": "In our tests of r²SCAN on three strongly magnetic metals, the net moment's fall with pressure was within 12% of the measured one in two of them, but three times too small in YFe₂, and in 29 crystals whose d ln m/d ln V was 1 or more, another meta-GGA found no magnetic order in half, and typically differed by a factor of two in the rest."}, "notes": ["The values leave out spin–orbit coupling.", "The remaining notes are on the crystal's structure and ground state.", "r²SCAN puts the magnetic metals Cr, Fe and Co too low in energy beside many of their compounds, so one that has been made can seem unstable, most of all where that element is among its competing phases.", "The magnetic orders were compared without spin–orbit coupling, which is strong on Rh, and can change which is lowest.", "r²SCAN can give a metal moments that are too large, or that the real one lacks, and can choose the wrong order."], "caution": "Some of these results are doubtful; see the notes after them.", "structure": {"cell": {"a": 5.392, "c": 6.955}, "sites": [["Co", "2a", 0, 0, 0], ["Co", "8c", 0.2225, 0.2225, 0.2753], ["Rh", "2a", 0, 0, 0.567], ["Pt", "4b", 0, 0.5, 0.0251]], "relaxed_in": "r²SCAN", "starting_structure": "a calculated one from the Alexandria database"}, "values": {"log_moment_slope_with_log_volume": 0.42, "hydrostatic_bulk_modulus_GPa": 222}, "ground_state": {"method": "r²SCAN", "program": "dft", "energy_above_hull_meV_per_atom": 34, "magnetic_order": "ferromagnetic"}, "notes_on_the_results": {"notes": ["With 2% less and more volume (steps of 0.02 in ln V), and the shape and atoms relaxed, in the same magnetic order, the pressure changes by +4.65 and −4.24 GPa, which is a bulk modulus of 222 GPa. Each 1% of volume changes a by 0.32% and c by 0.37%.", "The integral of the spin density's size, which is 1.67 μB per atom, changes by −0.90% when squeezed and by +0.78% when stretched, so d ln m/d ln V is 0.42. The net moment changes by −0.093 and +0.077 μB per formula unit.", "Its elastic constants didn't settle whether the structure is mechanically stable, and these results are for it with its symmetry kept."]}, "run_times": {"this_property": ["r²SCAN relaxation in a fixed cell, 7 runs (8 atoms, 10×10×10 k-mesh, spin-polarised): from 24 s (2 steps) to 92 s (5 steps) on 16 vCPUs (Intel Xeon), summing to 6.0 min."]}}